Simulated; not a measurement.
{"material": "amorphous Ta₀.₉Si₀.₁O₂.₄₅ on 4H-SiC", "family": "amorphous insulators on GaN and silicon carbide", "design": {"channel": "4H-SiC", "host": "Ta", "guest": "Si", "share": 0.1, "nitrogen": 0}, "what": "one periodic stack of amorphous Ta₀.₉Si₀.₁O₂.₄₅ and 4H-SiC(0001), with two interfaces", "formula": "Ta24C120H24O78Si123", "method": "Quenched from the melt with the learned potential PET-MAD, and partly relaxed in r²SCAN with the channel's inner planes held. The barriers use this stack's line-up, HSE06 edges for the channel, and dielectric-dependent PBE0 edges for the vibrating glass. The channel is two mirrored halves, whose backs are capped with hydrogen and face each other across a gap.", "check_against_measurements": {"summary": "Barriers for holes were compared with 18 photoemission values from three groups, mostly of simple oxides on GaN. A change of insulator within one group's values was 0.63 eV off, against 1.03 eV for predicting no change, but among the metal oxides alone it was hardly better than predicting no change. Barriers for electrons failed the same check (1.6 eV off, no better than no change), and oxynitrides, the interface's own dipole and the other properties are unchecked.", "properties": {"barrier for holes": {"bar": "missed, with an error in a change of 0.63 eV, where 0.5 was allowed and predicting no change gives 1.03", "least_change_taken_as_resolved": "0.65 eV"}}, "failed": {"barrier for electrons": "an error in a change of 1.63 eV, against a bar of 0.50 and 1.60 for predicting no change"}}, "known_limit": "Against 12 measured cases on GaN and SiC, ten of this method's conduction edges were within about 0.8 eV, as often high as low. MgO's was about 3 eV too low, and that of an oxide of Al and Ti 1.5 eV too high. So a change in the barrier for electrons between insulators was no better than predicting none.", "caveats": ["By our own rule, a cell is partly crystallised if its cations' strongest Bragg peak is over half a perfect crystal's. Glassy ones have 0.15 to 0.4 of it, and some lie between.", "The hybrid's gaps of these glasses can miss those of real films by about 2 eV either way. Silica's is 9.9 eV against a measured 8.9 (Afanas'ev and Stesmans, 2000), and MgO's barriers on GaN are 2.3 eV for holes and 0.1 for electrons, against a measured 1.2 and 2.8 (Supardan and colleagues, 2019)."], "quench_ps": 13.8, "partly_crystallised": false, "strongest_bragg_peak_of_the_cations": 0.368, "barriers_ev": {"electrons": 0.408, "holes": 2.242}, "r2scan_gap_at_one_k_point_ev": 2.062, "largest_force_left_ev_angstrom": 0.089, "structure_from_learned_potential": {"lattice_angstrom": [[9.228, 5.328, 0.0], [-9.228, 5.328, 0.0], [0.0, 0.0, 45.636]], "sites_fractional": [["Si", 0.9947, 0.5024, 0.6004], ["Si", 0.1634, 0.8351, 0.6009], ["Si", 0.9982, 0.005, 0.5998], ["Si", 0.1648, 0.3322, 0.6012], ["Si", 0.3297, 0.6653, 0.6009], ["Si", 0.3274, 0.1665, 0.6014], ["Si", 0.5002, 0.5071, 0.6021], ["Si", 0.668, 0.8357, 0.5997], ["Si", 0.4894, 0.9926, 0.6026], ["Si", 0.6625, 0.3325, 0.6004], ["Si", 0.831, 0.6673, 0.6001], ["Si", 0.8299, 0.169, 0.5984], ["C", 0.1642, 0.6679, 0.587], ["C", 0.3298, 0.0012, 0.5872], ["C", 0.1647, 0.1679, 0.586], ["C", 0.3314, 0.5002, 0.5877], ["C", 0.4981, 0.8317, 0.5874], ["C", 0.4964, 0.3357, 0.5886], ["C", 0.666, 0.6686, 0.5865], ["C", 0.8314, 0.0019, 0.5857], ["C", 0.6585, 0.1636, 0.5876], ["C", 0.8284, 0.4996, 0.5861], ["C", 0.9974, 0.8353, 0.5874], ["C", 0.9995, 0.3368, 0.5872], ["Si", 0.1663, 0.6669, 0.5456], ["Si", 0.3328, 0.0003, 0.5458], ["Si", 0.1665, 0.1668, 0.5452], ["Si", 0.3331, 0.5, 0.5459], ["Si", 0.4996, 0.8331, 0.5457], ["Si", 0.4992, 0.3339, 0.5461], ["Si", 0.6663, 0.6667, 0.5453], ["Si", 0.833, 0.0001, 0.5448], ["Si", 0.6644, 0.1657, 0.5457], ["Si", 0.8324, 0.4998, 0.5451], ["Si", 0.9998, 0.8338, 0.5456], ["Si", 0.0005, 0.3343, 0.5455], ["C", 0.1667, 0.5, 0.5316], ["C", 0.3333, 0.8333, 0.5316], ["C", 0.1667, 1.0, 0.5316], ["C", 0.3333, 0.3333, 0.5316], ["C", 0.5, 0.6667, 0.5316], ["C", 0.5, 0.1667, 0.5316], ["C", 0.6667, 0.5, 0.5316], ["C", 0.8333, 0.8333, 0.5316], ["C", 0.6667, 1.0, 0.5316], ["C", 0.8333, 0.3333, 0.5316], ["C", 0.0, 0.6667, 0.5316], ["C", 0.0, 0.1667, 0.5316], ["Si", 0.1667, 0.5, 0.4902], ["Si", 0.3333, 0.8333, 0.4902], ["Si", 0.1667, 1.0, 0.4902], ["Si", 0.3333, 0.3333, 0.4902], ["Si", 0.5, 0.6667, 0.4902], ["Si", 0.5, 0.1667, 0.4902], ["Si", 0.6667, 0.5, 0.4902], ["Si", 0.8333, 0.8333, 0.4902], ["Si", 0.6667, 1.0, 0.4902], ["Si", 0.8333, 0.3333, 0.4902], ["Si", 0.0, 0.6667, 0.4902], ["Si", 0.0, 0.1667, 0.4902], ["C", 0.1667, 0.6667, 0.4763], ["C", 0.3333, 0.0, 0.4763], ["C", 0.1667, 0.1667, 0.4763], ["C", 0.3333, 0.5, 0.4763], ["C", 0.5, 0.8333, 0.4763], ["C", 0.5, 0.3333, 0.4763], ["C", 0.6667, 0.6667, 0.4763], ["C", 0.8333, 0.0, 0.4763], ["C", 0.6667, 0.1667, 0.4763], ["C", 0.8333, 0.5, 0.4763], ["C", 0.0, 0.8333, 0.4763], ["C", 0.0, 0.3333, 0.4763], ["Si", 0.1667, 0.6667, 0.435], ["Si", 0.3333, 0.0, 0.435], ["Si", 0.1667, 0.1667, 0.435], ["Si", 0.3333, 0.5, 0.435], ["Si", 0.5, 0.8333, 0.435], ["Si", 0.5, 0.3333, 0.435], ["Si", 0.6667, 0.6667, 0.435], ["Si", 0.8333, 0.0, 0.435], ["Si", 0.6667, 0.1667, 0.435], ["Si", 0.8333, 0.5, 0.435], ["Si", 0.0, 0.8333, 0.435], ["Si", 0.0, 0.3333, 0.435], ["C", 1.0, 0.5, 0.4213], ["C", 0.1667, 0.8333, 0.4213], ["C", 0.0, 0.0, 0.4213], ["C", 0.1667, 0.3333, 0.4213], ["C", 0.3333, 0.6667, 0.4213], ["C", 0.3333, 0.1667, 0.4213], ["C", 0.5, 0.5, 0.4213], ["C", 0.6667, 0.8333, 0.4213], ["C", 0.5, 1.0, 0.4213], ["C", 0.6667, 0.3333, 0.4213], ["C", 0.8333, 0.6667, 0.4213], ["C", 0.8333, 0.1667, 0.4213], ["Si", 1.0, 0.5, 0.3798], ["Si", 0.1667, 0.8333, 0.3798], ["Si", 0.0, 0.0, 0.3798], ["Si", 0.1667, 0.3333, 0.3798], ["Si", 0.3333, 0.6667, 0.3798], ["Si", 0.3333, 0.1667, 0.3798], ["Si", 0.5, 0.5, 0.3798], ["Si", 0.6667, 0.8333, 0.3798], ["Si", 0.5, 1.0, 0.3798], ["Si", 0.6667, 0.3333, 0.3798], ["Si", 0.8333, 0.6667, 0.3798], ["Si", 0.8333, 0.1667, 0.3798], ["C", 0.1667, 0.6667, 0.366], ["C", 0.3333, 0.0, 0.366], ["C", 0.1667, 0.1667, 0.366], ["C", 0.3333, 0.5, 0.366], ["C", 0.5, 0.8333, 0.366], ["C", 0.5, 0.3333, 0.366], ["C", 0.6667, 0.6667, 0.366], ["C", 0.8333, 0.0, 0.366], ["C", 0.6667, 0.1667, 0.366], ["C", 0.8333, 0.5, 0.366], ["C", 0.0, 0.8333, 0.366], ["C", 0.0, 0.3333, 0.366], ["H", 0.1667, 0.6667, 0.3425], ["H", 0.3333, 0.0, 0.3425], ["H", 0.1667, 0.1667, 0.3425], ["H", 0.3333, 0.5, 0.3425], ["H", 0.5, 0.8333, 0.3425], ["H", 0.5, 0.3333, 0.3425], ["H", 0.6667, 0.6667, 0.3425], ["H", 0.8333, 0.0, 0.3425], ["H", 0.6667, 0.1667, 0.3425], ["H", 0.8333, 0.5, 0.3425], ["H", 0.0, 0.8333, 0.3425], ["H", 0.0, 0.3333, 0.3425], ["Si", 0.001, 0.5017, 0.0006], ["Si", 0.1647, 0.8344, 0.9996], ["Si", 0.0014, 0.0044, 0.0007], ["Si", 0.1655, 0.3328, 0.0004], ["Si", 0.3341, 0.6661, 0.0005], ["Si", 0.3354, 0.1735, 0.9966], ["Si", 0.502, 0.4981, 0.9998], ["Si", 0.6643, 0.8314, 0.0007], ["Si", 0.5009, 0.0016, 0.9994], ["Si", 0.6645, 0.3355, 0.0003], ["Si", 0.8337, 0.6674, 0.0009], ["Si", 0.8318, 0.1669, 0.9999], ["C", 0.1681, 0.6683, 0.0137], ["C", 0.3329, 0.0017, 0.0119], ["C", 0.1673, 0.1688, 0.0139], ["C", 0.3342, 0.499, 0.0133], ["C", 0.4987, 0.8334, 0.014], ["C", 0.5008, 0.3349, 0.0144], ["C", 0.6666, 0.6664, 0.014], ["C", 0.8313, 0.9998, 0.0137], ["C", 0.667, 0.1689, 0.0134], ["C", 0.8343, 0.5007, 0.014], ["C", 0.9995, 0.8357, 0.0138], ["C", 0.9989, 0.3338, 0.0138], ["Si", 0.1672, 0.6673, 0.0551], ["Si", 0.3332, 0.0008, 0.0541], ["Si", 0.1675, 0.1673, 0.0549], ["Si", 0.3336, 0.4993, 0.055], ["Si", 0.4995, 0.8334, 0.0552], ["Si", 0.4997, 0.3333, 0.055], ["Si", 0.6666, 0.6663, 0.0552], ["Si", 0.8329, 1.0, 0.0551], ["Si", 0.6666, 0.1671, 0.0549], ["Si", 0.8333, 0.4998, 0.0553], ["Si", 0.0001, 0.8341, 0.0551], ["Si", 0.9995, 0.3331, 0.0552], ["C", 0.1667, 0.5, 0.0688], ["C", 0.3333, 0.8333, 0.0688], ["C", 0.1667, 1.0, 0.0688], ["C", 0.3333, 0.3333, 0.0688], ["C", 0.5, 0.6667, 0.0688], ["C", 0.5, 0.1667, 0.0688], ["C", 0.6667, 0.5, 0.0688], ["C", 0.8333, 0.8333, 0.0688], ["C", 0.6667, 1.0, 0.0688], ["C", 0.8333, 0.3333, 0.0688], ["C", 0.0, 0.6667, 0.0688], ["C", 0.0, 0.1667, 0.0688], ["Si", 0.1667, 0.5, 0.1103], ["Si", 0.3333, 0.8333, 0.1103], ["Si", 0.1667, 1.0, 0.1103], ["Si", 0.3333, 0.3333, 0.1103], ["Si", 0.5, 0.6667, 0.1103], ["Si", 0.5, 0.1667, 0.1103], ["Si", 0.6667, 0.5, 0.1103], ["Si", 0.8333, 0.8333, 0.1103], ["Si", 0.6667, 1.0, 0.1103], ["Si", 0.8333, 0.3333, 0.1103], ["Si", 0.0, 0.6667, 0.1103], ["Si", 0.0, 0.1667, 0.1103], ["C", 0.1667, 0.6667, 0.1242], ["C", 0.3333, 0.0, 0.1242], ["C", 0.1667, 0.1667, 0.1242], ["C", 0.3333, 0.5, 0.1242], ["C", 0.5, 0.8333, 0.1242], ["C", 0.5, 0.3333, 0.1242], ["C", 0.6667, 0.6667, 0.1242], ["C", 0.8333, 0.0, 0.1242], ["C", 0.6667, 0.1667, 0.1242], ["C", 0.8333, 0.5, 0.1242], ["C", 0.0, 0.8333, 0.1242], ["C", 0.0, 0.3333, 0.1242], ["Si", 0.1667, 0.6667, 0.1655], ["Si", 0.3333, 0.0, 0.1655], ["Si", 0.1667, 0.1667, 0.1655], ["Si", 0.3333, 0.5, 0.1655], ["Si", 0.5, 0.8333, 0.1655], ["Si", 0.5, 0.3333, 0.1655], ["Si", 0.6667, 0.6667, 0.1655], ["Si", 0.8333, 0.0, 0.1655], ["Si", 0.6667, 0.1667, 0.1655], ["Si", 0.8333, 0.5, 0.1655], ["Si", 0.0, 0.8333, 0.1655], ["Si", 0.0, 0.3333, 0.1655], ["C", 1.0, 0.5, 0.1792], ["C", 0.1667, 0.8333, 0.1792], ["C", 0.0, 0.0, 0.1792], ["C", 0.1667, 0.3333, 0.1792], ["C", 0.3333, 0.6667, 0.1792], ["C", 0.3333, 0.1667, 0.1792], ["C", 0.5, 0.5, 0.1792], ["C", 0.6667, 0.8333, 0.1792], ["C", 0.5, 1.0, 0.1792], ["C", 0.6667, 0.3333, 0.1792], ["C", 0.8333, 0.6667, 0.1792], ["C", 0.8333, 0.1667, 0.1792], ["Si", 1.0, 0.5, 0.2207], ["Si", 0.1667, 0.8333, 0.2207], ["Si", 0.0, 0.0, 0.2207], ["Si", 0.1667, 0.3333, 0.2207], ["Si", 0.3333, 0.6667, 0.2207], ["Si", 0.3333, 0.1667, 0.2207], ["Si", 0.5, 0.5, 0.2207], ["Si", 0.6667, 0.8333, 0.2207], ["Si", 0.5, 1.0, 0.2207], ["Si", 0.6667, 0.3333, 0.2207], ["Si", 0.8333, 0.6667, 0.2207], ["Si", 0.8333, 0.1667, 0.2207], ["C", 0.1667, 0.6667, 0.2345], ["C", 0.3333, 0.0, 0.2345], ["C", 0.1667, 0.1667, 0.2345], ["C", 0.3333, 0.5, 0.2345], ["C", 0.5, 0.8333, 0.2345], ["C", 0.5, 0.3333, 0.2345], ["C", 0.6667, 0.6667, 0.2345], ["C", 0.8333, 0.0, 0.2345], ["C", 0.6667, 0.1667, 0.2345], ["C", 0.8333, 0.5, 0.2345], ["C", 0.0, 0.8333, 0.2345], ["C", 0.0, 0.3333, 0.2345], ["H", 0.1667, 0.6667, 0.258], ["H", 0.3333, 0.0, 0.258], ["H", 0.1667, 0.1667, 0.258], ["H", 0.3333, 0.5, 0.258], ["H", 0.5, 0.8333, 0.258], ["H", 0.5, 0.3333, 0.258], ["H", 0.6667, 0.6667, 0.258], ["H", 0.8333, 0.0, 0.258], ["H", 0.6667, 0.1667, 0.258], ["H", 0.8333, 0.5, 0.258], ["H", 0.0, 0.8333, 0.258], ["H", 0.0, 0.3333, 0.258], ["O", 0.467, 0.0163, 0.7941], ["O", 0.5278, 0.335, 0.8992], ["O", 0.9592, 0.78, 0.7262], ["O", 0.3358, 0.5391, 0.9162], ["O", 0.8366, 0.8618, 0.6837], ["O", 0.0583, 0.9394, 0.7916], ["O", 0.6591, 0.3478, 0.9646], ["O", 0.816, 0.6466, 0.7814], ["O", 0.6824, 0.025, 0.6831], ["O", 0.1258, 0.6389, 0.9169], ["O", 0.6005, 0.4817, 0.8358], ["Ta", 0.5151, 0.6784, 0.9351], ["O", 0.3582, 0.1896, 0.7346], ["O", 0.0659, 0.1466, 0.8285], ["O", 0.3083, 0.1648, 0.6372], ["Ta", 0.3853, 0.0658, 0.7608], ["Ta", 0.181, 0.6423, 0.8212], ["O", 0.9883, 0.0206, 0.7321], ["Ta", 0.0339, 0.9614, 0.8837], ["O", 0.8824, 0.1106, 0.7899], ["O", 0.0039, 0.0257, 0.9651], ["Ta", 0.1923, 0.0856, 0.8201], ["O", 0.1371, 0.6532, 0.6865], ["O", 0.4266, 0.4644, 0.7402], ["O", 0.6336, 0.6217, 0.9163], ["Ta", 0.0162, 0.7757, 0.7666], ["O", 0.3348, 0.6494, 0.9642], ["Ta", 0.5365, 0.3011, 0.8587], ["O", 0.3362, 0.1667, 0.7908], ["Ta", 0.8318, 0.036, 0.6613], ["Ta", 0.9451, 0.1541, 0.7502], ["O", 0.7666, 0.8223, 0.8197], ["Ta", 0.3731, 0.5928, 0.7577], ["O", 0.0162, 0.6013, 0.751], ["O", 0.6706, 0.3398, 0.6372], ["Ta", 0.6767, 0.6332, 0.8077], ["O", 0.3434, 0.2003, 0.9627], ["O", 0.8781, 0.1947, 0.8537], ["Ta", 0.659, 0.0334, 0.9332], ["O", 0.5204, 0.6119, 0.7884], ["Ta", 0.0412, 0.5152, 0.719], ["O", 0.9721, 0.5077, 0.6359], ["O", 0.0148, 0.5155, 0.9644], ["Si", 0.4891, 0.9806, 0.8272], ["O", 0.5396, 0.8424, 0.9153], ["O", 0.5238, 0.0072, 0.9642], ["Ta", 0.2884, 0.7928, 0.6612], ["Ta", 0.1643, 0.5035, 0.9349], ["O", 0.4827, 0.7843, 0.7478], ["O", 0.3218, 0.6661, 0.6372], ["Ta", 0.6467, 0.6799, 0.667], ["O", 0.6909, 0.8434, 0.6363], ["O", 0.6399, 0.9779, 0.8299], ["O", 0.9961, 0.0244, 0.6355], ["O", 0.4549, 0.9574, 0.6372], ["O", 0.9514, 0.3197, 0.7346], ["O", 0.1628, 0.27, 0.7515], ["Ta", 0.6298, 0.4468, 0.9326], ["O", 0.9808, 0.4393, 0.8123], ["O", 0.7538, 0.3837, 0.8566], ["O", 0.1209, 0.1277, 0.907], ["O", 0.3456, 0.2339, 0.847], ["O", 0.1068, 0.5551, 0.8597], ["O", 0.8243, 0.6592, 0.6363], ["O", 0.7012, 0.5526, 0.684], ["Ta", 0.5683, 0.9352, 0.7179], ["O", 0.753, 0.0226, 0.7369], ["O", 0.8764, 0.9465, 0.8656], ["O", 0.834, 0.1609, 0.9636], ["O", 0.9937, 0.1641, 0.682], ["Si", 0.3005, 0.3021, 0.7308], ["O", 0.5349, 0.0735, 0.7368], ["O", 0.1338, 0.8117, 0.9641], ["O", 0.1478, 0.9518, 0.8536], ["Ta", 0.8127, 0.4899, 0.6599], ["Ta", 0.9903, 0.6768, 0.9372], ["O", 0.5189, 0.512, 0.9634], ["O", 0.5181, 0.542, 0.6377], ["O", 0.8692, 0.4314, 0.693], ["O", 0.3512, 0.8174, 0.8344], ["O", 0.5489, 0.7282, 0.6925], ["O", 0.8346, 0.0301, 0.9184], ["O", 0.8175, 0.5138, 0.9192], ["O", 0.1209, 0.9996, 0.6858], ["O", 0.0882, 0.7237, 0.8037], ["Ta", 0.8376, 0.0308, 0.8286], ["O", 0.0323, 0.3339, 0.9158], ["O", 0.8375, 0.658, 0.965], ["Ta", 0.0057, 0.1569, 0.9362], ["O", 0.6476, 0.8187, 0.9649], ["O", 0.2232, 0.8904, 0.7543], ["Si", 0.978, 0.9132, 0.7062], ["O", 0.17, 0.3193, 0.6367], ["O", 0.1457, 0.3365, 0.9641], ["Ta", 0.9247, 0.3863, 0.8496], ["O", 0.397, 0.8869, 0.6943], ["O", 0.2767, 0.3039, 0.6953], ["O", 0.2268, 0.5433, 0.7295], ["O", 0.2617, 0.5798, 0.7922], ["O", 0.1641, 0.8314, 0.637], ["O", 0.8273, 0.1645, 0.6339], ["Ta", 0.175, 0.1792, 0.6641], ["O", 0.6529, 0.1581, 0.9099], ["O", 0.9858, 0.8086, 0.9092], ["O", 0.5071, 0.1129, 0.8485]]}, "structure_after_r2scan": {"lattice_angstrom": [[9.228, 5.328, 0.0], [-9.228, 5.328, 0.0], [0.0, 0.0, 45.636]], "sites_fractional": [["Si", 0.998, 0.5012, 0.6001], ["Si", 0.1666, 0.8332, 0.601], ["Si", 0.0018, 0.0032, 0.5995], ["Si", 0.1679, 0.3305, 0.6014], ["Si", 0.3327, 0.6643, 0.6006], ["Si", 0.3311, 0.1649, 0.6006], ["Si", 0.5031, 0.5057, 0.602], ["Si", 0.6716, 0.8343, 0.5998], ["Si", 0.493, 0.992, 0.6023], ["Si", 0.6657, 0.3311, 0.6006], ["Si", 0.8334, 0.6653, 0.6002], ["Si", 0.8334, 0.1671, 0.5988], ["C", 0.1668, 0.6667, 0.5869], ["C", 0.3325, 0.9996, 0.587], ["C", 0.1676, 0.1667, 0.5858], ["C", 0.3338, 0.499, 0.5878], ["C", 0.5015, 0.831, 0.5875], ["C", 0.4998, 0.3349, 0.5886], ["C", 0.6686, 0.6674, 0.5865], ["C", 0.8343, 0.0008, 0.5857], ["C", 0.6622, 0.1627, 0.5878], ["C", 0.831, 0.4983, 0.5861], ["C", 1.0, 0.8333, 0.5876], ["C", 0.002, 0.3351, 0.5874], ["Si", 0.1667, 0.6666, 0.5455], ["Si", 0.3331, 0.9998, 0.5457], ["Si", 0.1668, 0.1667, 0.5451], ["Si", 0.3334, 0.4996, 0.5458], ["Si", 0.5004, 0.8329, 0.5457], ["Si", 0.4999, 0.3339, 0.546], ["Si", 0.6668, 0.6665, 0.5453], ["Si", 0.8334, 0.9998, 0.5449], ["Si", 0.665, 0.1654, 0.5458], ["Si", 0.8326, 0.4996, 0.5451], ["Si", 0.0002, 0.8333, 0.5456], ["Si", 0.001, 0.334, 0.5456], ["C", 0.1667, 0.5, 0.5316], ["C", 0.3333, 0.8333, 0.5316], ["C", 0.1667, 1.0, 0.5316], ["C", 0.3333, 0.3333, 0.5316], ["C", 0.5, 0.6667, 0.5316], ["C", 0.5, 0.1667, 0.5316], ["C", 0.6667, 0.5, 0.5316], ["C", 0.8333, 0.8333, 0.5316], ["C", 0.6667, 1.0, 0.5316], ["C", 0.8333, 0.3333, 0.5316], ["C", 0.0, 0.6667, 0.5316], ["C", 0.0, 0.1667, 0.5316], ["Si", 0.1667, 0.5, 0.4902], ["Si", 0.3333, 0.8333, 0.4902], ["Si", 0.1667, 1.0, 0.4902], ["Si", 0.3333, 0.3333, 0.4902], ["Si", 0.5, 0.6667, 0.4902], ["Si", 0.5, 0.1667, 0.4902], ["Si", 0.6667, 0.5, 0.4902], ["Si", 0.8333, 0.8333, 0.4902], ["Si", 0.6667, 1.0, 0.4902], ["Si", 0.8333, 0.3333, 0.4902], ["Si", 0.0, 0.6667, 0.4902], ["Si", 0.0, 0.1667, 0.4902], ["C", 0.1667, 0.6667, 0.4763], ["C", 0.3333, 0.0, 0.4763], ["C", 0.1667, 0.1667, 0.4763], ["C", 0.3333, 0.5, 0.4763], ["C", 0.5, 0.8333, 0.4763], ["C", 0.5, 0.3333, 0.4763], ["C", 0.6667, 0.6667, 0.4763], ["C", 0.8333, 0.0, 0.4763], ["C", 0.6667, 0.1667, 0.4763], ["C", 0.8333, 0.5, 0.4763], ["C", 0.0, 0.8333, 0.4763], ["C", 0.0, 0.3333, 0.4763], ["Si", 0.1667, 0.6667, 0.435], ["Si", 0.3333, 0.0, 0.435], ["Si", 0.1667, 0.1667, 0.435], ["Si", 0.3333, 0.5, 0.435], ["Si", 0.5, 0.8333, 0.435], ["Si", 0.5, 0.3333, 0.435], ["Si", 0.6667, 0.6667, 0.435], ["Si", 0.8333, 0.0, 0.435], ["Si", 0.6667, 0.1667, 0.435], ["Si", 0.8333, 0.5, 0.435], ["Si", 0.0, 0.8333, 0.435], ["Si", 0.0, 0.3333, 0.435], ["C", 1.0, 0.5, 0.4213], ["C", 0.1667, 0.8333, 0.4213], ["C", 0.0, 0.0, 0.4213], ["C", 0.1667, 0.3333, 0.4213], ["C", 0.3333, 0.6667, 0.4213], ["C", 0.3333, 0.1667, 0.4213], ["C", 0.5, 0.5, 0.4213], ["C", 0.6667, 0.8333, 0.4213], ["C", 0.5, 1.0, 0.4213], ["C", 0.6667, 0.3333, 0.4213], ["C", 0.8333, 0.6667, 0.4213], ["C", 0.8333, 0.1667, 0.4213], ["Si", 1.0, 0.5, 0.3798], ["Si", 0.1667, 0.8333, 0.3798], ["Si", 0.0, 0.0, 0.3798], ["Si", 0.1667, 0.3333, 0.3798], ["Si", 0.3333, 0.6667, 0.3798], ["Si", 0.3333, 0.1667, 0.3798], ["Si", 0.5, 0.5, 0.3798], ["Si", 0.6667, 0.8333, 0.3798], ["Si", 0.5, 1.0, 0.3798], ["Si", 0.6667, 0.3333, 0.3798], ["Si", 0.8333, 0.6667, 0.3798], ["Si", 0.8333, 0.1667, 0.3798], ["C", 0.1667, 0.6667, 0.366], ["C", 0.3333, 0.0, 0.366], ["C", 0.1667, 0.1667, 0.366], ["C", 0.3333, 0.5, 0.366], ["C", 0.5, 0.8333, 0.366], ["C", 0.5, 0.3333, 0.366], ["C", 0.6667, 0.6667, 0.366], ["C", 0.8333, 0.0, 0.366], ["C", 0.6667, 0.1667, 0.366], ["C", 0.8333, 0.5, 0.366], ["C", 0.0, 0.8333, 0.366], ["C", 0.0, 0.3333, 0.366], ["H", 0.1667, 0.6667, 0.3425], ["H", 0.3333, 0.0, 0.3425], ["H", 0.1667, 0.1667, 0.3425], ["H", 0.3333, 0.5, 0.3425], ["H", 0.5, 0.8333, 0.3425], ["H", 0.5, 0.3333, 0.3425], ["H", 0.6667, 0.6667, 0.3425], ["H", 0.8333, 0.0, 0.3425], ["H", 0.6667, 0.1667, 0.3425], ["H", 0.8333, 0.5, 0.3425], ["H", 0.0, 0.8333, 0.3425], ["H", 0.0, 0.3333, 0.3425], ["Si", 0.001, 0.501, 0.0006], ["Si", 0.1655, 0.8342, 0.0001], ["Si", 0.0009, 0.0036, 0.0005], ["Si", 0.1647, 0.3315, 0.0003], ["Si", 0.3341, 0.6651, 0.0005], ["Si", 0.3339, 0.1712, 0.9965], ["Si", 0.5018, 0.4976, 0.9998], ["Si", 0.6643, 0.831, 0.0007], ["Si", 0.5005, 0.0006, 0.9994], ["Si", 0.6641, 0.3344, 0.0002], ["Si", 0.8335, 0.6663, 0.0006], ["Si", 0.8314, 0.1659, 0.9996], ["C", 0.1681, 0.6675, 0.0136], ["C", 0.3332, 0.001, 0.012], ["C", 0.1665, 0.1678, 0.0137], ["C", 0.3337, 0.4979, 0.0131], ["C", 0.4986, 0.8326, 0.0138], ["C", 0.4999, 0.3336, 0.014], ["C", 0.6669, 0.666, 0.0137], ["C", 0.8311, 0.9993, 0.0135], ["C", 0.6667, 0.1681, 0.0131], ["C", 0.8342, 0.4999, 0.0137], ["C", 0.9993, 0.8351, 0.0135], ["C", 0.9984, 0.3329, 0.0134], ["Si", 0.1673, 0.6671, 0.0551], ["Si", 0.3333, 0.0005, 0.0542], ["Si", 0.1671, 0.1671, 0.0548], ["Si", 0.3335, 0.4989, 0.055], ["Si", 0.4993, 0.8331, 0.0551], ["Si", 0.4995, 0.3331, 0.0549], ["Si", 0.6668, 0.6663, 0.0552], ["Si", 0.8328, 0.9999, 0.055], ["Si", 0.6666, 0.1671, 0.0548], ["Si", 0.8333, 0.4997, 0.0552], ["Si", 0.9998, 0.834, 0.0551], ["Si", 0.9993, 0.3328, 0.0551], ["C", 0.1667, 0.5, 0.0688], ["C", 0.3333, 0.8333, 0.0688], ["C", 0.1667, 1.0, 0.0688], ["C", 0.3333, 0.3333, 0.0688], ["C", 0.5, 0.6667, 0.0688], ["C", 0.5, 0.1667, 0.0688], ["C", 0.6667, 0.5, 0.0688], ["C", 0.8333, 0.8333, 0.0688], ["C", 0.6667, 1.0, 0.0688], ["C", 0.8333, 0.3333, 0.0688], ["C", 0.0, 0.6667, 0.0688], ["C", 0.0, 0.1667, 0.0688], ["Si", 0.1667, 0.5, 0.1103], ["Si", 0.3333, 0.8333, 0.1103], ["Si", 0.1667, 1.0, 0.1103], ["Si", 0.3333, 0.3333, 0.1103], ["Si", 0.5, 0.6667, 0.1103], ["Si", 0.5, 0.1667, 0.1103], ["Si", 0.6667, 0.5, 0.1103], ["Si", 0.8333, 0.8333, 0.1103], ["Si", 0.6667, 1.0, 0.1103], ["Si", 0.8333, 0.3333, 0.1103], ["Si", 0.0, 0.6667, 0.1103], ["Si", 0.0, 0.1667, 0.1103], ["C", 0.1667, 0.6667, 0.1242], ["C", 0.3333, 0.0, 0.1242], ["C", 0.1667, 0.1667, 0.1242], ["C", 0.3333, 0.5, 0.1242], ["C", 0.5, 0.8333, 0.1242], ["C", 0.5, 0.3333, 0.1242], ["C", 0.6667, 0.6667, 0.1242], ["C", 0.8333, 0.0, 0.1242], ["C", 0.6667, 0.1667, 0.1242], ["C", 0.8333, 0.5, 0.1242], ["C", 0.0, 0.8333, 0.1242], ["C", 0.0, 0.3333, 0.1242], ["Si", 0.1667, 0.6667, 0.1655], ["Si", 0.3333, 0.0, 0.1655], ["Si", 0.1667, 0.1667, 0.1655], ["Si", 0.3333, 0.5, 0.1655], ["Si", 0.5, 0.8333, 0.1655], ["Si", 0.5, 0.3333, 0.1655], ["Si", 0.6667, 0.6667, 0.1655], ["Si", 0.8333, 0.0, 0.1655], ["Si", 0.6667, 0.1667, 0.1655], ["Si", 0.8333, 0.5, 0.1655], ["Si", 0.0, 0.8333, 0.1655], ["Si", 0.0, 0.3333, 0.1655], ["C", 1.0, 0.5, 0.1792], ["C", 0.1667, 0.8333, 0.1792], ["C", 0.0, 0.0, 0.1792], ["C", 0.1667, 0.3333, 0.1792], ["C", 0.3333, 0.6667, 0.1792], ["C", 0.3333, 0.1667, 0.1792], ["C", 0.5, 0.5, 0.1792], ["C", 0.6667, 0.8333, 0.1792], ["C", 0.5, 1.0, 0.1792], ["C", 0.6667, 0.3333, 0.1792], ["C", 0.8333, 0.6667, 0.1792], ["C", 0.8333, 0.1667, 0.1792], ["Si", 1.0, 0.5, 0.2207], ["Si", 0.1667, 0.8333, 0.2207], ["Si", 0.0, 0.0, 0.2207], ["Si", 0.1667, 0.3333, 0.2207], ["Si", 0.3333, 0.6667, 0.2207], ["Si", 0.3333, 0.1667, 0.2207], ["Si", 0.5, 0.5, 0.2207], ["Si", 0.6667, 0.8333, 0.2207], ["Si", 0.5, 1.0, 0.2207], ["Si", 0.6667, 0.3333, 0.2207], ["Si", 0.8333, 0.6667, 0.2207], ["Si", 0.8333, 0.1667, 0.2207], ["C", 0.1667, 0.6667, 0.2345], ["C", 0.3333, 0.0, 0.2345], ["C", 0.1667, 0.1667, 0.2345], ["C", 0.3333, 0.5, 0.2345], ["C", 0.5, 0.8333, 0.2345], ["C", 0.5, 0.3333, 0.2345], ["C", 0.6667, 0.6667, 0.2345], ["C", 0.8333, 0.0, 0.2345], ["C", 0.6667, 0.1667, 0.2345], ["C", 0.8333, 0.5, 0.2345], ["C", 0.0, 0.8333, 0.2345], ["C", 0.0, 0.3333, 0.2345], ["H", 0.1667, 0.6667, 0.258], ["H", 0.3333, 0.0, 0.258], ["H", 0.1667, 0.1667, 0.258], ["H", 0.3333, 0.5, 0.258], ["H", 0.5, 0.8333, 0.258], ["H", 0.5, 0.3333, 0.258], ["H", 0.6667, 0.6667, 0.258], ["H", 0.8333, 0.0, 0.258], ["H", 0.6667, 0.1667, 0.258], ["H", 0.8333, 0.5, 0.258], ["H", 0.0, 0.8333, 0.258], ["H", 0.0, 0.3333, 0.258], ["O", 0.4807, 0.0099, 0.7942], ["O", 0.5445, 0.3404, 0.8988], ["O", 0.983, 0.7664, 0.7243], ["O", 0.3381, 0.5354, 0.916], ["O", 0.8507, 0.8544, 0.6834], ["O", 0.0858, 0.9273, 0.7919], ["O", 0.6603, 0.3468, 0.9643], ["O", 0.8386, 0.6417, 0.7798], ["O", 0.6918, 0.0182, 0.6828], ["O", 0.1316, 0.6378, 0.9167], ["O", 0.6386, 0.4697, 0.8348], ["Ta", 0.5166, 0.6767, 0.9353], ["O", 0.3809, 0.1798, 0.7321], ["O", 0.0918, 0.1403, 0.827], ["O", 0.3161, 0.1608, 0.6365], ["Ta", 0.4054, 0.0581, 0.7597], ["Ta", 0.2047, 0.6316, 0.8218], ["O", 0.0029, 0.0002, 0.7328], ["Ta", 0.0567, 0.9614, 0.8831], ["O", 0.906, 0.101, 0.7884], ["O", 0.001, 0.0225, 0.9646], ["Ta", 0.2224, 0.0839, 0.8197], ["O", 0.1521, 0.646, 0.6864], ["O", 0.4458, 0.4538, 0.7393], ["O", 0.6384, 0.6241, 0.9163], ["Ta", 0.0399, 0.7671, 0.766], ["O", 0.3352, 0.6475, 0.9639], ["Ta", 0.5683, 0.295, 0.8597], ["O", 0.3544, 0.1642, 0.7883], ["Ta", 0.8426, 0.0307, 0.6615], ["Ta", 0.9627, 0.1417, 0.7484], ["O", 0.7896, 0.8132, 0.8186], ["Ta", 0.3903, 0.5776, 0.7581], ["O", 0.0347, 0.5886, 0.7509], ["O", 0.6757, 0.3352, 0.6373], ["Ta", 0.701, 0.6226, 0.807], ["O", 0.3363, 0.1904, 0.9626], ["O", 0.9031, 0.1838, 0.8528], ["Ta", 0.6571, 0.0302, 0.9332], ["O", 0.5407, 0.594, 0.788], ["Ta", 0.0585, 0.5059, 0.7183], ["O", 0.978, 0.5069, 0.6356], ["O", 0.016, 0.5148, 0.964], ["Si", 0.5123, 0.9735, 0.8267], ["O", 0.5394, 0.8393, 0.915], ["O", 0.5223, 0.0049, 0.964], ["Ta", 0.2989, 0.7934, 0.6608], ["Ta", 0.1673, 0.5005, 0.9348], ["O", 0.5005, 0.7695, 0.7482], ["O", 0.3274, 0.665, 0.6369], ["Ta", 0.658, 0.6733, 0.6664], ["O", 0.7003, 0.8405, 0.6363], ["O", 0.6645, 0.972, 0.827], ["O", 0.0037, 0.0211, 0.6354], ["O", 0.4603, 0.9571, 0.6371], ["O", 0.969, 0.3088, 0.7331], ["O", 0.1805, 0.2562, 0.7487], ["Ta", 0.6407, 0.4531, 0.9328], ["O", 0.9968, 0.4314, 0.8165], ["O", 0.7843, 0.3749, 0.8616], ["O", 0.1225, 0.1257, 0.9068], ["O", 0.3797, 0.2312, 0.8453], ["O", 0.145, 0.549, 0.8608], ["O", 0.8257, 0.6534, 0.6367], ["O", 0.7068, 0.5443, 0.6842], ["Ta", 0.5818, 0.9182, 0.7174], ["O", 0.7716, 0.0086, 0.7349], ["O", 0.8973, 0.9388, 0.8646], ["O", 0.833, 0.1594, 0.963], ["O", 0.0048, 0.1564, 0.683], ["Si", 0.3221, 0.292, 0.7291], ["O", 0.555, 0.0602, 0.7368], ["O", 0.1378, 0.8124, 0.9644], ["O", 0.1758, 0.9526, 0.8538], ["Ta", 0.8197, 0.4828, 0.6602], ["Ta", 0.998, 0.6765, 0.9378], ["O", 0.5194, 0.5118, 0.9632], ["O", 0.5226, 0.539, 0.6378], ["O", 0.882, 0.4267, 0.6927], ["O", 0.3773, 0.8093, 0.8336], ["O", 0.5651, 0.7264, 0.6926], ["O", 0.8343, 0.0312, 0.9173], ["O", 0.8257, 0.5147, 0.9189], ["O", 0.1342, 0.9933, 0.6847], ["O", 0.1132, 0.711, 0.8023], ["Ta", 0.8609, 0.0219, 0.8273], ["O", 0.034, 0.3334, 0.914], ["O", 0.8372, 0.6551, 0.9643], ["Ta", 0.0049, 0.1533, 0.9357], ["O", 0.6486, 0.8197, 0.9647], ["O", 0.2449, 0.8821, 0.7525], ["Si", 0.9931, 0.8998, 0.7055], ["O", 0.1754, 0.3149, 0.6369], ["O", 0.144, 0.334, 0.9635], ["Ta", 0.9561, 0.3783, 0.8544], ["O", 0.4109, 0.8763, 0.6945], ["O", 0.2977, 0.2989, 0.6937], ["O", 0.2442, 0.5337, 0.7298], ["O", 0.2796, 0.5606, 0.7931], ["O", 0.1691, 0.8271, 0.6371], ["O", 0.8351, 0.1594, 0.6344], ["Ta", 0.1853, 0.1741, 0.6635], ["O", 0.6473, 0.1514, 0.9092], ["O", 0.0023, 0.8096, 0.909], ["O", 0.5359, 0.1055, 0.8485]]}, "definitions": "The barrier for holes is the channel's valence edge less the insulator's, and that for electrons is the insulator's conduction edge less the channel's. By our own rule, the glass's valence edge passes over one filled level for every 20 anions, which in oxides usually puts it 0.2 to 0.7 eV under the highest, and with nitrogen can put it further. Its conduction edge passes over up to as many empty levels that are spread over fewer than ten atoms.", "run_times": ["r²SCAN and HSE06 on the channel's crystal (8 atoms): 8 s on 16 vCPUs (Intel Xeon).", "melt, quench and vibrations of the glass with PET-MAD, 6 runs (100 atoms): 1,555 to 1,980 s each on 4 vCPUs (AMD EPYC).", "r²SCAN relaxation of the glass in the DFT code, 6 runs (100 atoms): 198 to 371 s each on 16 vCPUs (AMD EPYC, Intel Xeon).", "levels of the glass in the DFT code, once with HSE06 and twice with dielectric-dependent PBE0, 6 runs (100 atoms): 230 to 503 s each on 16 vCPUs (AMD EPYC, Intel Xeon).", "melt and quench of the insulator on the channel with PET-MAD, 10 runs (273 atoms): 655 to 1,589 s each on 16 vCPUs (AMD EPYC, Intel Xeon).", "r²SCAN relaxation of the stack in the DFT code, 10 runs (369 atoms): 170 to 363 s each on 16 vCPUs (AMD EPYC, Intel Xeon)."]}